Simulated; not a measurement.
{"formula": "Th3VN6", "space_group": "Cmc2_1", "property": "band gap", "method": {"name": "HSE06, without phonons or spin–orbit coupling", "program": "dft", "known_error": "In our tests HSE06 and r²SCAN disagreed on which magnets are half-metals, as on Co₂MnSi and Co₂FeSi, and we have no test of one spin's gap against measurement."}, "notes": ["HSE06 exaggerates a metal's splitting of the spins, and can make a half-metal of one that really has no such gap, or no moments.", "The calculation keeps the crystal's symmetry, so it could miss a gap that needs orbitals or charges to order, or atoms to pair."], "caution": "The crystal's structure or ground state is in some doubt; see the notes after the results.", "values": {"band_gap_eV": 0.0, "gap_of_one_spin_eV": 3.54, "sizes_of_the_largest_moments_within_atomic_spheres_μB": {"N": 0.38}}, "structure": {"cell": {"a": 9.461, "b": 11.923, "c": 5.553}, "sites": [["Th", "4a", 0, 0.108, 0], ["Th", "8b", 0.1942, 0.3901, 0.0293], ["V", "4a", 0, 0.3043, 0.5742], ["N", "4a", 0, 0.2903, 0.2402], ["N", "4a", 0, 0.4416, 0.6989], ["N", "8b", 0.1461, 0.2399, 0.7288], ["N", "8b", 0.159, 0.0091, 0.2709]], "relaxed_in": "r²SCAN", "starting_structure": "a calculated one from the Alexandria database"}, "ground_state": {"method": "r²SCAN", "program": "dft", "energy_above_hull_meV_per_atom": 8, "band_gap_eV": 0.0, "band_gap_with_spin_orbit_eV": 0.0, "magnetic_order": "ferromagnetic"}, "notes_on_the_results": {"notes": ["It is a half-metal in HSE06: the majority spin has a gap of 3.54 eV, with the Fermi level about 0.1 eV above the gap's lower edge.", "In r²SCAN it isn't a half-metal.", "The remaining notes are on the crystal's structure and ground state.", "DFT often gives a metal weak moments that the real one lacks, so this one's may not be real."]}, "run_times": {"this_property": ["HSE06 single point with band energies (20 atoms, 54 k-points, bands at 13 k-points, spin-polarised): 4.2 min on 16 vCPUs (Intel Xeon).", "PBEsol+U single point (20 atoms, 8 k-points, spin-polarised): 16 s on 4 vCPUs (Intel Xeon).", "HSE06 single point (20 atoms, 54 k-points, spin-polarised): 2.6 min on 16 vCPUs (Intel Xeon).", "Together these used 1.9 vCPU-hours."]}}